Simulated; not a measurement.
{"formula": "Hf2ZrIr2CuAl3", "space_group": "Amm2", "property": "optical response and colour of a metal", "method": {"name": "r²SCAN", "program": "dft", "known_error": "In our tests on 21 metals, its reflectance near 633 nm missed the measured one by 4 percentage points in the median, but by 19 to 28 in copper, TiN and AuAl₂, and in an earlier test by 38 in VN."}, "notes": ["The spectrum is that of independent particles, without local fields or spin–orbit coupling. The free electrons' damping isn't calculated, but taken as 0.1 eV. The transitions between bands are smeared by 0.1 eV, and their lifetimes, which would smooth peaks and dips, are left out.", "A reflectance is a flat surface's at normal incidence, and the colour is that of its mirror reflection in daylight. They and ε are means over polarisations. The film is free-standing and has that mean ε, and the sunlight is AM1.5G. The sphere is far smaller than the wavelength, and a value for a range is a mean over photon energy.", "The lowest plasmon is taken as the first energy at which ε₁ rises through zero with an ε₂ under 2, or under 5 if that zero is sharp. The strongest peak of energy loss can lie far higher. Over 8 eV ε₁ often grazes zero, so the plasmon can be many eV wide, and another zero could have counted. Its energy hasn't been tested against measurement."], "caution": "Some of these results are doubtful; see the notes after them.", "structure": {"cell": {"a": 3.397, "b": 12.447, "c": 7.163}, "sites": [["Hf", "4d", 0, 0.2009, 0], ["Zr", "2a", 0, 0, 0.3969], ["Ir", "4e", 0.5, 0.168, 0.2985], ["Cu", "2a", 0, 0, 0.8], ["Al", "2b", 0.5, 0, 0.0545], ["Al", "4e", 0.5, 0.128, 0.6722]], "relaxed_in": "r²SCAN", "starting_structure": "a calculated one from the Open Quantum Materials Database"}, "values": {"unscreened_plasma_energy_of_free_electrons_eV": 3.52, "least_unscreened_plasma_energy_over_polarisations_eV": 1.26, "polarisation_of_plasmon_and_onset": "along a", "lowest_plasmon_eV": 17.25, "interband_onset_eV": null, "reflectance_percent": {"450 nm": 53, "550 nm": 54, "633 nm": 57, "650 nm": 59}, "permittivity_at_633_nm": {"ε1": -1.2, "ε2": 24}, "interband_ε2": {"0.5 eV": 13, "0.75 eV": 25, "1 eV": 41, "1.25 eV": 39, "1.5 eV": 37, "2 eV": 23, "3 eV": 16, "5 eV": 10}, "plasmonic_quality_−ε1/ε2_at_633_nm": 0.05, "colour_CIELAB": {"L*": 79, "a*": 2, "b*": 1, "C*": 2}, "sunlight_absorbed_by_an_opaque_piece_percent": 41, "daylight_through_a_10_nm_film_percent": 20, "width_of_hyperbolic_range_eV": 0.41, "absorption_of_a_small_sphere_in_water_um2_per_um3": {"400 to 700 nm": 13, "700 to 1350 nm": 3.6}, "mean_interband_ε2_from_800_to_2500_nm": 32}, "ground_state": {"method": "r²SCAN", "program": "dft", "energy_above_hull_meV_per_atom": 25, "magnetic_order": "none"}, "notes_on_the_results": {"notes": ["The free electrons' plasma energy is 3.52 eV (5.8 along a, 1.3 along b and 1.3 along c). The plasmon is given for light polarised along a, where the crystal conducts best. That polarisation's ε₁ first rises through zero at 2.04 eV, but with an ε₂ of 19 that is too damped to count as a plasmon. The lowest zero that is sharp, or has little loss, is the plasmon at 17.25 eV.", "Up to 8 eV, the mean ε₂ of the transitions between bands has a local peak of 44 at 1.1 eV. For light polarised along a, the ε₂ of the transitions between bands is already over 1 at 0.3 eV, the lowest energy that is looked at, so no onset is given. A clear window, in which it stays under 1 just above the plasmon, is looked for only where the plasmon lies under 5 eV.", "At 633 nm, depending on the polarisation, it reflects 54% along a, 59% along b and 59% along c, a contrast of 5 points.", "The absorption of a small sphere of it in water has no strong, clear peak between 0.5 and 5 eV, but rises to 51 μm² per μm³ by 5 eV. The sphere's plasmon needs ε₁ near −3.5 and a small ε₂.", "From 0.3 eV, the lowest energy that is looked at, to 0.71 eV the crystal is hyperbolic: ε₁ is negative for one polarisation and positive for another, and in both larger in size than ε₂. The loss matters least at 0.42 eV, where ε is −148 + 54i along a, 38 + 13i along b and 40 + 17i along c. Its upper end is set by the negative ε₁, and just beyond it ε is −24 + 24i along a.", "Its free electrons move almost only along one direction. Such a metal often opens a gap by a Peierls distortion, which needs a larger cell or less symmetry than the relaxation allows."]}, "run_times": {"this_property": ["r²SCAN single point with independent-particle optics (9 atoms, 396 k-points, 198-point k-mesh for the optics, 136 bands, k·p interpolation between the k-points): 1.7 min on 4 vCPUs (AMD EPYC)."]}}